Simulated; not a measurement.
{"formula": "SnO2", "space_group": "P4_2/mnm", "property": "the optical frequencies, with the atoms that move in each", "method": {"name": "lattice dynamics at Γ, starting from the crystal as relaxed in PBEsol", "program": "our DFT code", "run_in": "PBEsol", "as_run": ["Our DFT code calculated the vibrations at Γ by perturbation theory in PBEsol, for the relaxed crystal."], "in_general": "The harmonic frequencies at the zone centre of the primitive cell are calculated in the ground state's own method and magnetic order, for a metal or an insulator. They leave out the longitudinal shift, anharmonicity and the rest of the zone, so they can't show that a crystal is stable. Against 15 or more crystals' measurements, r²SCAN's and HSE06's highest frequency was typically 2 or 3% off, more if soft. Our DFT code gives the force constants, or VASP the forces on displaced atoms, from which our own scripts take them. The scripts impose the crystal's symmetry and the acoustic sum rule, and find the modes."}, "notes": ["Our DFT code calculated the vibrations at Γ by perturbation theory in PBEsol, for the relaxed crystal."], "values": {"lowest_optical_vibration_at_Γ_in_cm⁻¹": 103, "highest_vibration_at_Γ_without_the_longitudinal_shift_in_cm⁻¹": 733}, "structure": {"cell": {"a": 4.769, "c": 3.212}, "sites": [["Sn", "2a", 0, 0, 0], ["O", "4f", 0.3063, 0.3063, 0]], "relaxed_in": "PBEsol", "starting_structure": "a measured one from the Crystallography Open Database"}, "notes_on_the_results": {"notes": ["Optical vibrations at Γ in cm⁻¹, each with the element that has the largest share of its kinetic energy: 103 (100% O), 143 (92% Sn), 220 (×2, 80% O), 271 (×2, 93% Sn), 341 (100% O), 448 (79% O), 454 (×2, 100% O), 545 (92% O), 576 (×2, 92% O), 608 (100% O), 733 (100% O). In a polar crystal these are the transverse frequencies.", "Each element's frequency in cm⁻¹, if one of its atoms moved in every primitive cell, all in step, with the other atoms held, as a root mean square over sites and directions: Sn 221 and O 463. That leaves out the forces between an atom and its own copies, the nearest 3.2 Å away, so an atom that moved alone could be far faster. The root mean square of all the frequencies at Γ, with the three acoustic ones as zero, is 399 cm⁻¹."]}, "run_times": {"this_calculation": ["Our DFT code, PBEsol DFPT Γ-point phonons with their ground state (6 atoms, 300 k-points): 21 s on 4 vCPUs (Intel Xeon)."]}}